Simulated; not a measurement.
{"formula": "Cu2AgAl", "space_group": "Pmmn", "property": "Bader charges", "method": {"name": "r²SCAN, with Bader's analysis of the density", "program": "our DFT code", "known_error": "In our tests on over 100 crystals, our DFT code's and VASP's mean charges of an element differed by 0.01 e in the median, and by about 0.3 e at most, in perchlorates, where our DFT code's match a calculation with all the electrons."}, "notes": ["A Bader charge is not an oxidation state: in a salt it's usually smaller, and in an alloy it also counts how the atoms share the space.", "Our own script averages the atoms' charges, and gives any maximum of the density on a bond between two like atoms of a non-metal or metalloid to those atoms.", "Electrons between the atoms, as in an electride, count as an atom's unless the density has a maximum there."], "structure": {"origin_choice": 2, "cell": {"a": 4.307, "b": 5.375, "c": 4.7}, "sites": [["Cu", "4e", 0.25, 0.0035, 0.1561], ["Ag", "2a", 0.25, 0.25, 0.6544], ["Al", "2b", 0.25, 0.75, 0.6912]], "relaxed_in": "r²SCAN", "starting_structure": "a calculated one from the Open Quantum Materials Database"}, "values": {"mean_charges_e": {"Cu": -0.35, "Ag": -0.71, "Al": 1.41}, "mean_basin_volumes_Å3": {"Cu": 13.7, "Ag": 18.3, "Al": 8.7}}, "ground_state": {"method": "r²SCAN", "program": "our DFT code", "energy_above_hull_meV_per_atom": 96, "magnetic_order": "none"}, "run_times": {"this_property": ["Our DFT code, r²SCAN single point with Bader charges (8 atoms, 784 k-points): 30 s on 4 vCPUs (Intel Xeon)."]}}